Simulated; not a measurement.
{"material": "amorphous Ti₃₀Nb₂₆Ta₂₄Bi₂₀ oxide", "nominal_atomic_percent": {"Bi": 6.35, "Nb": 8.25, "O": 68.25, "Ta": 7.62, "Ti": 9.52}, "how_its_cells_were_made": "The learned potential PET-MAD-S 1.6 cooled 6 melts of about 99 atoms (starting temperature 3600 to 4400 K) at 78 to 98 K/ps, with its pressure corrected to DFT's, to 45% of their starting temperature, and then to 300 K in a few ps. VASP, in r²SCAN+rVV10 without spin, then relaxed each glass's atoms and volume at 0 K. Springs kept the hot anions from pairing. So fast a quench leaves more disorder than a real glass has, and the composition may really crystallise or unmix.", "cell": "Number 5 of 6. One cell's values scatter about the glass's.", "atoms_in_the_cell": {"Bi": 6, "Nb": 8, "O": 67, "Ta": 8, "Ti": 9}, "structure": {"method": "A learned potential's quench, last relaxed in r²SCAN+rVV10 by our DFT code.", "cubic_cell_side_angstrom": 11.033, "positions_angstrom": {"Bi": [[8.31, 4.03, 2.39], [6.6, 0.28, 7.4], [2.62, 10.67, 8.15], [2.87, 5.98, 8.12], [2.37, 8.61, 0.26], [8.11, 0.58, 10.96]], "Nb": [[10.84, 2.75, 10.96], [4.12, 0.24, 5.01], [9.08, 2.43, 7.96], [4.89, 1.82, 10.43], [5.55, 7.88, 9.46], [4.58, 5.55, 2.69], [1.04, 6.55, 3.48], [6.69, 5.62, 5.58]], "O": [[3.59, 3.9, 7.3], [1.52, 3.45, 0.25], [2.9, 1.94, 5.19], [7.77, 8.15, 3.7], [4.39, 0.45, 6.91], [0.38, 9.37, 1.06], [5.26, 3.42, 9.56], [8.98, 2.54, 0.59], [9.64, 5.49, 8.7], [3.5, 0.89, 9.71], [10.42, 4.83, 0.35], [1.1, 6.89, 1.56], [5.7, 6.97, 2.35], [2.69, 10.54, 1.21], [4.73, 9.4, 4.56], [7.75, 3.18, 8.82], [3.85, 3.61, 3.27], [1.33, 4.7, 2.85], [0.11, 0.94, 0.31], [8.68, 9.33, 1.18], [3.07, 6.69, 3.7], [6.08, 0.44, 5.04], [1.11, 4.58, 7.51], [3.83, 8.51, 9.37], [1.37, 1.77, 2.56], [8.84, 0.72, 8.7], [9.8, 3.77, 6.63], [1.34, 8.2, 4.49], [2.48, 10.19, 5.35], [8.46, 6.83, 1.13], [6.32, 9.21, 8.27], [10.26, 7.31, 2.95], [6.61, 4.68, 7.16], [9.94, 8.78, 5.17], [3.41, 5.51, 1.25], [10.88, 6.03, 5.0], [6.13, 8.36, 0.11], [0.58, 9.77, 7.14], [6.32, 1.52, 0.99], [10.41, 0.63, 5.38], [3.38, 7.63, 6.5], [8.12, 5.51, 4.24], [0.53, 7.08, 7.67], [9.24, 8.9, 8.24], [4.09, 2.48, 0.97], [1.13, 3.6, 5.17], [1.91, 6.09, 10.12], [1.27, 9.33, 9.62], [6.33, 7.32, 6.13], [0.56, 10.48, 3.37], [10.21, 7.56, 10.38], [7.11, 2.51, 3.45], [7.52, 9.63, 6.07], [1.61, 1.49, 7.7], [8.11, 1.87, 6.26], [9.73, 2.79, 3.54], [4.36, 1.03, 3.28], [8.83, 6.69, 6.42], [5.19, 5.29, 4.61], [7.53, 5.07, 10.49], [7.24, 6.94, 8.72], [4.97, 6.04, 9.24], [8.31, 11.01, 3.68], [10.62, 2.8, 9.15], [6.32, 9.78, 2.45], [6.3, 0.66, 9.71], [5.92, 4.3, 2.04]], "Ta": [[7.8, 8.16, 7.33], [10.48, 5.47, 7.0], [2.11, 2.99, 6.75], [0.35, 9.98, 5.17], [7.14, 8.2, 1.78], [5.38, 2.39, 2.42], [2.06, 3.05, 3.63], [8.91, 1.5, 4.57]], "Ti": [[9.23, 7.2, 4.47], [10.08, 8.15, 1.09], [6.85, 9.96, 4.22], [3.24, 8.28, 4.94], [1.09, 0.05, 1.7], [9.21, 5.88, 10.46], [1.63, 5.26, 0.61], [0.01, 8.6, 8.49], [6.46, 4.74, 9.07]]}}, "density": {"method": "The volume that VASP's r²SCAN+rVV10 gave after the learned potential's quench.", "known_error": "It was 4% from the measured density (root mean square) in 45 oxide glasses and dense films.", "g_per_cm3": 6.12}, "thermal_conductivity": {"method": "Calculated by the harmonic theory of Allen and Feldman, in r²SCAN+rVV10 without spin, by our plane-wave PAW DFT code. That relaxed the cell's atoms again at its volume, to 0.003 eV/Å, and found its force constants by perturbation theory, at 500 eV and Γ. They were interpolated to 4×4×4 wavevectors, with the long-ranged forces of the Born charges. A mode's diffusivity sums its couplings to the others by the heat flux, and we gave that sum's delta function a Gaussian's standard deviation of 1.1 meV, which is four spacings of the lower half of the modes. The modes have Bose–Einstein statistics, and the structure is frozen at every temperature. Anharmonicity, the long free paths of sound waves, any electrons' heat and a film's interfaces are left out.", "known_error": "It usually reads low, and it failed its check on films. For about 55 bulk oxide glasses at room temperature, it gave a median 0.8 of the measured value, and 0.65 to 1.1 for eight in ten. About a quarter of those were measured as diffusivities, which we multiplied by our own heat capacities. For 19 oxide and nitride films the median was 0.8 too, but that range was 0.5 to 1.6, and it predicted the changes between one laboratory's films no better than assuming none. In–Zn and In–Ga–Zn oxides read 0.45 to 0.75, and no oxide of Hf or Zr could be checked. Other temperatures are nearly unchecked, and the cold values can be much lower still, as Si₃N₄'s was at 100 K.", "at_300_k_w_per_m_k": 0.754, "along_x_y_and_z_at_300_k_w_per_m_k": [0.731, 0.739, 0.792], "by_temperature_w_per_m_k": {"100 K": 0.378, "150 K": 0.52, "200 K": 0.624, "250 K": 0.699, "300 K": 0.754, "400 K": 0.825, "500 K": 0.866, "600 K": 0.89}}, "dielectric_response": {"method": "Perturbation theory in r²SCAN+rVV10 by our DFT code, on a shifted 2×2×2 mesh, with the ions' part from the harmonic modes at Γ. One soft mode can dominate that part in a cell.", "known_error": "These weren't themselves checked against measurements. In 356 oxide cells both constants were a median 2% above those of a method in VASP, whose static constant erred by about 25% against measured oxides. That one was 1.6 to 1.8 times too high for five of nine films with much La or Zr, and only 0.4 to 0.6 of the four highest measured constants, those of Nb₂O₅, SrTa₂O₆, LaLuO₃ and a bismuth borate.", "electronic_dielectric_constant": 4.92, "static_dielectric_constant": 33.6, "mean_born_charges_e": {"Bi": 4.68, "Nb": 5.94, "O": -2.6, "Ta": 6.45, "Ti": 5.24}}, "run_times": ["r²SCAN+rVV10 relaxation, perturbation theory with a field and Allen–Feldman sums in our DFT code (98 atoms): 670 s on 16 vCPUs (AMD EPYC)."]}